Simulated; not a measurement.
{"formula": "SrWO4", "space_group": "I4_1/a", "property": "relaxed structure and ground state", "method": {"name": "rev-vdW-DF2", "program": "VASP 6.6.1", "in_general": "The crystal is relaxed with density functional theory in VASP, a plane-wave PAW code, using rev-vdW-DF2, a nonlocal van der Waals functional, with spin. DFT starts from a learned potential's guess (PET-MAD or PET-OMat) where that lies near the starting structure, and from the starting structure too where the guess goes far. A few collinear magnetic orders are tried wherever a moment survives, and the relaxation keeps the starting symmetry unless such an order lowers it. All this is at 0 K, for perfectly ordered crystals, without zero-point energy, spin–orbit coupling or a Hubbard U. VASP gives the energies, forces and stresses, and our own optimiser moves the atoms and the cell, with the stress corrected for the finite cutoff."}, "values": {"volume_Å3_per_atom": 14.72, "density_g_per_cm3": 6.31, "formation_energy_eV_per_atom": -2.829, "band_gap_eV": 4.39, "least_direct_gap_eV": 4.39, "magnetic_order": "none"}, "structure": {"origin_choice": 2, "cell": {"a": 5.433, "c": 11.964}, "sites": [["Sr", "4a", 0, 0.25, 0.125], ["W", "4b", 0, 0.25, 0.625], ["O", "16f", 0.1413, 0.0131, 0.708]], "relaxed_in": "rev-vdW-DF2", "starting_structure": "a calculated one from the Materials Project", "before_relaxation": {"space_group": "I4_1/a", "origin_choice": 2, "cell": {"a": 5.44, "c": 11.94}, "sites": [["Sr", "4a", 0, 0.25, 0.125], ["W", "4b", 0, 0.25, 0.625], ["O", "16f", 0.1422, 0.0144, 0.708]]}}, "notes_on_the_results": {"notes": ["Relaxed SrWO₄: space group I4_1/a, 12 atoms in the primitive cell, 14.72 Å³ per atom, 6.31 g/cm³", "Neighbours: Sr has 8 O (4 at 2.57 and 4 at 2.61 Å) [SrO₈ triangular dodecahedron]. W has 4 O at 1.80 Å [WO₄ tetrahedron]. O has 1 W at 1.80 Å and 2 Sr at 2.57 and 2.61 Å. The shortest Sr–W distance is 3.84 Å.", "Formation energy: −2.829 eV per atom, from fcc Sr (space group Fm-3m), bcc W (space group Im-3m) and O₂ molecules.", "Magnetism: no moments survive from a start with parallel spins.", "Band gap (rev-vdW-DF2): 4.39 eV, direct, at Γ."]}, "run_times": {"this_calculation": ["VASP, rev-vdW-DF2 single point, 2 runs (12 atoms): 84 s (128 k-points) and 3.4 min (32 k-points, spin-polarised, light settings) on 16 vCPUs (AMD EPYC).", "The learned potential PET-OMat, finite-difference Hessian to precondition DFT's relaxation (12 atoms): 8 s on 4 vCPUs (AMD EPYC).", "VASP, rev-vdW-DF2 relaxation (12 atoms, 32 k-points, 3 steps): 78 s on 16 vCPUs (AMD EPYC).", "VASP, rev-vdW-DF2 single point with band energies (12 atoms, 75 k-points, bands at 52 k-points): 1.9 min on 16 vCPUs (AMD EPYC).", "Together these used 2.1 vCPU-hours."]}}